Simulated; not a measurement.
{"formula": "V4Fe5Ga", "space_group": "P4/mmm", "property": "magnetic ground state among collinear orders", "method": {"name": "r²SCAN", "program": "dft", "known_error": "On metals of V to Ni other than oxides and halides in our tests, it told rightly whether a magnet has a net moment or is an antiferromagnet in 82 of 96, made strong magnets' net moments 14% too large on average, and gave moments to 13 of 22 that have no magnetic order. Its competing phases and elements may have used any of our builds. Put on one zero, their energies agreed within 0.13 meV per atom in nine of ten, but about one magnetic run in fifty ended in another state."}, "notes": ["The moments are spins alone, and a site's is that within a sphere whose radius is about 0.4 of its atom's shortest bond.", "A label such as V1 counts that element's sites, in the structure's order.", "r²SCAN puts the magnetic metals Cr, Fe and Co too low in energy beside many of their compounds, so one that has been made can seem unstable, most of all where that element is among its competing phases.", "Plain r²SCAN's moments in the antiferromagnetic metals that we tested were about right where the measured ones are large, but 1 to 2 μB too high where those are about 2 μB or less. Plain r²SCAN also gives moments, small or large, to many metals that have no magnetic order."], "caution": "Some of these results are doubtful; see the notes after them.", "structure": {"cell": {"a": 2.938, "c": 14.422}, "sites": [["V", "2g", 0, 0, 0.1024], ["V", "2g", 0, 0, 0.3064], ["Fe", "1c", 0.5, 0.5, 0], ["Fe", "2h", 0.5, 0.5, 0.2028], ["Fe", "2h", 0.5, 0.5, 0.3976], ["Ga", "1b", 0, 0, 0.5]], "relaxed_in": "r²SCAN", "starting_structure": "a calculated one from the Alexandria database"}, "values": {"magnetic_order": "antiferromagnetic", "kind_of_order_is_decided_in_this_method": true, "net_moment_μB_per_formula_unit": 0.0, "site_moments_μB": {"V1": [1.37, -1.37], "V2": [1.06, -1.06], "Fe1": [2.46, -2.46], "Fe2": [2.39, -2.39], "Fe3": [1.81, -1.81]}, "list_of_orders": [{"order": "the ground state's order (spins opposed in all of the Fe3–V2 pairs at 2.48 Å, all of the Fe1–V1 pairs at 2.56 Å, all of the Fe2–V2 pairs at 2.57 Å, none of the Fe1–Fe2 pairs at 2.91 Å and 1/5 of the Fe3–Fe3 pairs at 2.96 Å)", "energy_meV_per_magnetic_atom": -12.2}, {"order": "spins opposed in all of the Fe3–V2 pairs at 2.48 Å, all of the Fe1–V1 pairs at 2.56 Å, half of the Fe2–V2 pairs at 2.57 Å, none of the Fe1–Fe2 pairs at 2.91 Å and 1/5 of the Fe3–Fe3 pairs at 2.96 Å", "energy_meV_per_magnetic_atom": -1.6}, {"order": "Fe opposed to V (spins opposed in all of the Fe3–V2 pairs at 2.48 Å, all of the Fe1–V1 pairs at 2.56 Å, all of the Fe2–V2 pairs at 2.57 Å, none of the Fe1–Fe2 pairs at 2.91 Å and none of the Fe3–Fe3 pairs at 2.96 Å)", "energy_meV_per_magnetic_atom": 0}]}, "ground_state": {"method": "r²SCAN", "program": "dft", "energy_above_hull_meV_per_atom": 105}, "notes_on_the_results": {"notes": ["By their coarse meshes of k-points, the list's energies can be several meV off.", "Spins are opposed in all of the Fe3–V2 pairs at 2.46 Å and in all of the Fe2–V1 pairs at 2.53 Å. The spins form alternating (001) layers, 1.3 to 3.0 Å apart.", "This is the lowest state found from 79 collinear starts. The list's distances and energies, per V or Fe atom, are from rougher runs with fewer k-points, on the structure relaxed from parallel spins. With the two compared states relaxed and with the full k-points, this state lies 14.7 meV per V or Fe atom below the state that parallel spins led to. Some spins of a parallel start turned over by themselves, so there is no relaxed parallel state to compare with. The list leaves out further states, from +8.4 up."]}}